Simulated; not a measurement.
{"material": "amorphous Sr₀.₇Hf₀.₃O₁.₃ on Si", "family": "amorphous insulators on silicon, germanium and other cubic channels", "design": {"channel": "Si", "host": "Sr", "guest": "Hf", "share": 0.3, "nitrogen": 0}, "what": "one cell of amorphous Sr₀.₇Hf₀.₃O₁.₃", "formula": "Hf13Sr30O56", "method": "Quenched from the melt with the learned potential PET-MAD, which also gave the vibrations, and relaxed with its cell in r²SCAN (our DFT code). The gap with vibrations is from one snapshot, so its difference from the gap at rest is noisy. A gap is at Γ. It passes over one filled level for every 20 anions, and up to as many empty ones that are spread over fewer than ten atoms. Our DFT code is version 0.2.0, and VASP is version 6.6.1, in our patched build r10. PET-MAD gives forces in two ways, as the gradient of its energy and by a quicker direct prediction, which needn't agree with it. This cell was quenched with the gradient, and the glasses in the method's own check against measurements with the direct forces. The optical permittivity is from r²SCAN in VASP.", "check_against_measurements": {"summary": "This method failed its check, against internal photoemission from one group on 12 channels and photoemission from seven groups on silicon. Between channels, a change in the insulator's conduction edge over the channel's valence edge was 0.68 eV off (root mean square), where 0.5 was allowed and predicting no change gives 0.70. A change of insulator was 0.69 eV off for electrons, against 0.64, and 0.87 for holes, against 0.92. Without silica, both were about twice as far off as predicting no change. Against internal photoemission, the conduction edges of insulators other than silica lay 0.5 eV too low on silicon, on average, and 0.5 eV too high on germanium. Barriers for holes were 0.7 eV too high on average, and Al₂O₃'s and HfO₂'s on silicon 0.9 to 2.3 eV too high. Nine of the alloy channels weren't compared, SiGe among them. The channel's gap, which the barrier for electrons subtracts, is unchecked, as are the density, the permittivity and the bonds.", "properties": {}}, "caveats": ["By our own rule, a cell is partly crystallised if its cations' strongest Bragg peak is over half a perfect crystal's. Glassy ones have 0.15 to 0.4 of it, and some lie between.", "The hybrid's gaps of these glasses can miss those of real films by about 2 eV either way. Silica's is 9.9 eV against a measured 8.9 (Afanas'ev and Stesmans, 2000)."], "quench_ps": 13.8, "partly_crystallised": false, "density_g_cm3": 5.656, "optical_permittivity_zz": 3.335, "gap_ev": {"r2scan": 2.986, "hse06": 3.945, "dielectric_dependent_pbe0": 5.099, "dielectric_dependent_pbe0_with_vibrations": 4.826}, "cations": {"Hf": {"anions_around": 5.308, "median_bond_angstrom": 2.052}, "Sr": {"anions_around": 5.9, "median_bond_angstrom": 2.552}}, "largest_force_left_ev_angstrom": 0.023, "structure_from_learned_potential": {"lattice_angstrom": [[12.024, 0.0, 0.0], [0.0, 12.024, 0.0], [0.0, 0.0, 12.024]], "sites_fractional": [["O", 0.0994, 0.9968, 0.2818], ["Sr", 0.932, 0.3492, 0.1987], ["O", 0.8618, 0.5242, 0.1611], ["O", 0.5164, 0.5874, 0.5357], ["Sr", 0.2964, 0.181, 0.6409], ["Sr", 0.9665, 0.7387, 0.6903], ["O", 0.6737, 0.1103, 0.89], ["Sr", 0.7274, 0.1188, 0.6846], ["O", 0.3362, 0.7496, 0.5156], ["O", 0.7459, 0.3355, 0.6123], ["Hf", 0.6088, 0.103, 0.3317], ["O", 0.8117, 0.7846, 0.1044], ["Sr", 0.9338, 0.1032, 0.3547], ["O", 0.3356, 0.2556, 0.4412], ["O", 0.7657, 0.6851, 0.3231], ["Hf", 0.6614, 0.6485, 0.4554], ["Hf", 0.5196, 0.1549, 0.892], ["Sr", 0.7468, 0.138, 0.0761], ["O", 0.7477, 0.0193, 0.2983], ["Sr", 0.445, 0.6652, 0.1245], ["O", 0.8032, 0.8103, 0.8135], ["O", 0.8415, 0.9208, 0.6104], ["Sr", 0.0284, 0.0296, 0.6448], ["Hf", 0.899, 0.6766, 0.1969], ["O", 0.2822, 0.6695, 0.2896], ["O", 0.2552, 0.1506, 0.1898], ["O", 0.2647, 0.5412, 0.8266], ["O", 0.0305, 0.6798, 0.0943], ["O", 0.4624, 0.2066, 0.7515], ["Sr", 0.8784, 0.8236, 0.4431], ["Sr", 0.2573, 0.0746, 0.3854], ["O", 0.6011, 0.7168, 0.7612], ["Hf", 0.199, 0.3506, 0.4269], ["O", 0.0023, 0.7209, 0.319], ["O", 0.6532, 0.1547, 0.4879], ["O", 0.6815, 0.4754, 0.4324], ["Sr", 0.5046, 0.8746, 0.8564], ["O", 0.5458, 0.8236, 0.0657], ["O", 0.7633, 0.5083, 0.8872], ["Sr", 0.9484, 0.8337, 0.9572], ["Sr", 0.1985, 0.7213, 0.8794], ["Hf", 0.6415, 0.4216, 0.9594], ["Hf", 0.3942, 0.6358, 0.4099], ["O", 0.1676, 0.6565, 0.6504], ["O", 0.1555, 0.1424, 0.7605], ["O", 0.1472, 0.3663, 0.2672], ["Sr", 0.6811, 0.4826, 0.2294], ["O", 0.2978, 0.389, 0.6571], ["Sr", 0.1898, 0.5606, 0.1319], ["Sr", 0.1321, 0.6454, 0.4476], ["O", 0.587, 0.5356, 0.0605], ["O", 0.7808, 0.6712, 0.5818], ["O", 0.2776, 0.9839, 0.5711], ["O", 0.1161, 0.881, 0.757], ["O", 0.108, 0.213, 0.4713], ["O", 0.64, 0.8106, 0.4934], ["O", 0.8634, 0.2881, 0.3874], ["Sr", 0.2231, 0.0101, 0.8787], ["Hf", 0.1928, 0.3008, 0.1133], ["O", 0.5348, 0.6584, 0.318], ["O", 0.6049, 0.2821, 0.3177], ["O", 0.4776, 0.0029, 0.3485], ["Hf", 0.7173, 0.3116, 0.4535], ["O", 0.3411, 0.8166, 0.7544], ["O", 0.5463, 0.4599, 0.818], ["Sr", 0.1509, 0.8085, 0.2004], ["O", 0.9152, 0.1724, 0.7102], ["Hf", 0.172, 0.4936, 0.6939], ["Sr", 0.461, 0.2807, 0.1761], ["O", 0.0087, 0.677, 0.862], ["Sr", 0.0269, 0.2452, 0.8582], ["O", 0.518, 0.2915, 0.9829], ["O", 0.1082, 0.4552, 0.5254], ["Sr", 0.4278, 0.9772, 0.1331], ["Sr", 0.4255, 0.6342, 0.7119], ["O", 0.0773, 0.8312, 0.5312], ["Sr", 0.6959, 0.6987, 0.9468], ["O", 0.0396, 0.4225, 0.7606], ["Sr", 0.3715, 0.3807, 0.8618], ["O", 0.3227, 0.4873, 0.4266], ["O", 0.107, 0.9402, 0.0395], ["O", 0.2784, 0.73, 0.0588], ["O", 0.955, 0.1464, 0.1553], ["O", 0.7382, 0.3355, 0.073], ["Sr", 0.6984, 0.5149, 0.6989], ["Hf", 0.1019, 0.0718, 0.1332], ["Sr", 0.4606, 0.3838, 0.5349], ["Hf", 0.7116, 0.8242, 0.6729], ["O", 0.0697, 0.3899, 0.0503], ["Hf", 0.2204, 0.836, 0.627], ["Sr", 0.9543, 0.5174, 0.9432], ["O", 0.152, 0.1765, 0.0041], ["O", 0.416, 0.0374, 0.9442], ["O", 0.3171, 0.3947, 0.0784], ["Sr", 0.9579, 0.3243, 0.5907], ["Sr", 0.4773, 0.9173, 0.5376], ["O", 0.5673, 0.1111, 0.1633], ["Sr", 0.661, 0.8366, 0.2338], ["O", 0.6024, 0.9467, 0.6949]]}, "structure_after_r2scan": {"lattice_angstrom": [[12.059, -0.581, 0.254], [-0.581, 12.147, -0.002], [0.254, -0.002, 11.747]], "sites_fractional": [["O", 0.066, 0.9839, 0.2994], ["Sr", 0.9426, 0.3617, 0.2451], ["O", 0.8758, 0.5217, 0.1588], ["O", 0.5422, 0.5815, 0.5296], ["Sr", 0.2743, 0.1744, 0.6567], ["Sr", 0.9715, 0.7086, 0.6856], ["O", 0.6256, 0.1081, 0.8939], ["Sr", 0.6926, 0.1413, 0.6957], ["O", 0.3604, 0.7426, 0.5239], ["O", 0.6526, 0.3234, 0.6017], ["Hf", 0.5797, 0.1086, 0.3], ["O", 0.8381, 0.7759, 0.0885], ["Sr", 0.8485, 0.0798, 0.3782], ["O", 0.3496, 0.267, 0.4255], ["O", 0.8079, 0.7077, 0.3132], ["Hf", 0.6908, 0.6518, 0.435], ["Hf", 0.4839, 0.1477, 0.9551], ["Sr", 0.7394, 0.1538, 0.0604], ["O", 0.7031, 0.0302, 0.238], ["Sr", 0.4564, 0.6423, 0.1068], ["O", 0.8452, 0.8552, 0.7595], ["O", 0.8471, 0.9447, 0.5328], ["Sr", 0.9809, 0.0074, 0.6806], ["Hf", 0.924, 0.6751, 0.18], ["O", 0.3234, 0.6741, 0.2895], ["O", 0.215, 0.1765, 0.2246], ["O", 0.272, 0.5404, 0.8328], ["O", 0.0596, 0.6996, 0.0713], ["O", 0.3867, 0.1801, 0.8277], ["Sr", 0.956, 0.8282, 0.4175], ["Sr", 0.2392, 0.0738, 0.4025], ["O", 0.6268, 0.7312, 0.7466], ["Hf", 0.2127, 0.3551, 0.4437], ["O", 0.0463, 0.6879, 0.2984], ["O", 0.6566, 0.1356, 0.4509], ["O", 0.7175, 0.4777, 0.4151], ["Sr", 0.5262, 0.8894, 0.8531], ["O", 0.5716, 0.8107, 0.0497], ["O", 0.7581, 0.4953, 0.845], ["Sr", 0.9707, 0.8425, 0.9399], ["Sr", 0.2027, 0.7117, 0.894], ["Hf", 0.6296, 0.4223, 0.9359], ["Hf", 0.4272, 0.6397, 0.4106], ["O", 0.1691, 0.6504, 0.6682], ["O", 0.1196, 0.1283, 0.7702], ["O", 0.1454, 0.3846, 0.2913], ["Sr", 0.6833, 0.4753, 0.2054], ["O", 0.2848, 0.3777, 0.6561], ["Sr", 0.1855, 0.5756, 0.1585], ["Sr", 0.1667, 0.64, 0.4523], ["O", 0.6108, 0.5467, 0.0357], ["O", 0.797, 0.6861, 0.5648], ["O", 0.2969, 0.9831, 0.5853], ["O", 0.1248, 0.8657, 0.7753], ["O", 0.1272, 0.2157, 0.5024], ["O", 0.6359, 0.7997, 0.4743], ["O", 0.8601, 0.2793, 0.4256], ["Sr", 0.2246, 0.0283, 0.893], ["Hf", 0.1803, 0.3182, 0.1278], ["O", 0.5669, 0.6405, 0.2981], ["O", 0.6064, 0.2871, 0.3017], ["O", 0.4479, 0.0059, 0.3383], ["Hf", 0.7035, 0.3098, 0.4441], ["O", 0.3543, 0.81, 0.7613], ["O", 0.5303, 0.4584, 0.7989], ["Sr", 0.1687, 0.827, 0.1869], ["O", 0.8828, 0.1686, 0.7359], ["Hf", 0.1752, 0.4881, 0.7037], ["Sr", 0.4246, 0.2907, 0.2108], ["O", 0.9417, 0.6645, 0.8708], ["Sr", 0.0154, 0.2363, 0.8814], ["O", 0.4971, 0.3109, 0.0017], ["O", 0.1129, 0.4542, 0.5367], ["Sr", 0.4335, 0.9128, 0.138], ["Sr", 0.4407, 0.6429, 0.7106], ["O", 0.1063, 0.8145, 0.5334], ["Sr", 0.7328, 0.6951, 0.9149], ["O", 0.0414, 0.4103, 0.7772], ["Sr", 0.3562, 0.3749, 0.8774], ["O", 0.3356, 0.4977, 0.439], ["O", 0.1015, 0.959, 0.0556], ["O", 0.3045, 0.7482, 0.0641], ["O", 0.9423, 0.16, 0.1715], ["O", 0.7383, 0.3461, 0.0353], ["Sr", 0.6891, 0.5185, 0.6696], ["Hf", 0.0807, 0.0827, 0.1601], ["Sr", 0.4623, 0.3895, 0.5548], ["Hf", 0.729, 0.8389, 0.6362], ["O", 0.0635, 0.3997, 0.0704], ["Hf", 0.235, 0.8344, 0.6453], ["Sr", 0.927, 0.4879, 0.945], ["O", 0.1525, 0.191, 0.0189], ["O", 0.3991, 0.0007, 0.975], ["O", 0.3123, 0.4193, 0.0986], ["Sr", 0.9725, 0.3002, 0.6016], ["Sr", 0.4881, 0.9235, 0.5251], ["O", 0.5252, 0.13, 0.1361], ["Sr", 0.6897, 0.826, 0.2096], ["O", 0.6227, 0.9519, 0.6719]]}, "run_times": ["r²SCAN and HSE06 on the channel's crystal in our DFT code (8 atoms): 26 s on 16 vCPUs (Intel Xeon).", "melt and quench of the insulator on the channel with PET-MAD, 10 runs (212 atoms): 420 to 1,665 s each on 16 vCPUs (AMD EPYC, Intel Xeon).", "r²SCAN relaxation of the stack in our DFT code, 10 runs (212 atoms): 144 to 443 s each on 16 vCPUs (AMD EPYC, Intel Xeon).", "melt, quench and vibrations of the glass with PET-MAD, on its energy's gradient, 6 runs (99 atoms): 1,680 to 2,573 s each on 4 vCPUs (Intel Xeon).", "r²SCAN relaxation of the glass in our DFT code, 6 runs (99 atoms): 107 to 550 s each on 16 vCPUs (AMD EPYC).", "levels of the glass in our DFT code, once with HSE06 and twice with dielectric-dependent PBE0, 6 runs (99 atoms): 433 to 685 s each on 16 vCPUs (AMD EPYC, Intel Xeon)."]}